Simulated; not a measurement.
{"material": "LaRu₂ on AlN(0001)", "family": "contacts to nitride semiconductors", "design": {"semiconductor": "AlN", "face": "(0001)", "contact": "LaRu2"}, "name": "LaRu₂ on AlN(0001)", "semiconductor": "AlN", "semiconductor_face": "(0001)", "contact": "LaRu2", "contact_structure": "relaxed from COD 1523459", "contact_space_group": "Fd-3m", "spin": "none, so any magnetic order is left out", "terminating_element": null, "segregated_element": null, "method": "Periodic cells of alternating semiconductor and contact, each with two interfaces and its own orientation of the contact, which takes the strain. The learned potential PET-MAD chose each cell's endings and arrangement. Our DFT code then relaxed all but the semiconductor's middle in r²SCAN (PAW, 480 eV). A barrier joins r²SCAN's Fermi level to the bulk's HSE06 band edges through the electrostatic potential in that middle, with spin–orbit coupling in the valence edge. It is the named face's, and the interface energy is the mean of that face's and the opposite one's. The interface energy is against the bulk semiconductor and the strained contact, whose strain energy is the learned potential's, at the chemical potentials given, which are in the middle of any range that is left free, and against the pure element for any added atoms. That with no reservoir has each cell at the potentials that favour it least, of those that the two crystals allow. A relaxation has settled once its forces are under 0.12 eV/Å and the next step promises under 0.03 eV, or once they are under 0.35 eV/Å and two steps have gained under 0.03 eV.", "check_against_measurements": {"summary": "This method failed its comparison with measurements on such contacts. Against published electron barriers of 13 contacts on GaN and AlN, it was 1.16 eV off (root mean square), though studies of n-type and p-type layers differ by more than that among themselves. Within one study, the difference between two contacts was 1.00 eV off, which is worse than the 0.42 eV of predicting none. AlGaN₂, BN, most compounds and interface energies are unchecked. That comparison came before the search was made to favour stoichiometric faces, and a rerun of most of its cases was still worse than predicting none. The calculated gaps of GaN and AlN are 3.15 and 5.61 eV, against a measured 3.43 (Liu et al., MRS Proceedings) and 6.02 (Physical Review B 82, 075208, 2010). So these values are this method's, and aren't known to be a real contact's.", "properties": {}}, "notes": ["with one cell, the barrier is that of the arrangement found, and another search could give a different one", "on this polar face the barrier is rough, as the potential's slope in the semiconductor's middle is followed in a straight line to the face", "every interface is clean and at 0 K; the search lets the outer 3 to 4 Å of each crystal mix, which for a reactive metal can take up most or all of the contact, as that may be only 11 Å thick", "the search is short and can miss the lowest arrangement, and the barriers have no image lowering or band bending", "the k-mesh is shifted to leave out the zone's centre, so states at a band's very edge aren't sampled; a negative barrier means that the Fermi level lies in the band, and its size is rough", "VASP supplied the band edges' small steps from the k-mesh to the true extrema, and the spin–orbit shift", "in choosing the cells, any more or less N than a stoichiometric face has was priced at whichever end of the semiconductor's range of chemical potentials favours it least", "the search could add or remove outer atoms, so the element that meets the contact needn't be the one that usually ends this face"], "caution": "Some of these results are doubtful; see the notes after them.", "electron_barrier_eV": 2.63, "hole_barrier_eV": 2.98, "hse06_band_gap_eV": 5.61, "interface_energy_J_per_m2": 1.06, "interface_energy_with_no_reservoir_J_per_m2": 1.18, "values_are": "means over the cells", "cells_without_a_result": 0, "barrier_standard_error_eV": 0.27, "barrier_standard_error_is": "from the 0.27 eV by which such a contact's cells usually scatter", "chemical_potentials_against_the_elements_eV": {"Al": -1.63, "N": -1.63, "La": -0.15, "Ru": -0.08}, "cells": [{"contact_face": "(111)", "contact_strains_percent": [-0.9, -0.9], "area_angstrom2": 25.1, "formula": "Al27La9N27Ru13", "electron_barrier_eV": 2.63, "hole_barrier_eV": 2.98, "interface_energy_J_per_m2": 1.06, "rough_electron_barrier_at_the_opposite_face_eV": 3.69, "k_mesh": [6, 6, 1], "largest_force_eV_per_angstrom": 0.08, "relaxation_settled": true, "thickest_mixed_layer_angstrom": 0.0, "contact_atoms": 22, "contact_atoms_over_3.6_angstrom_from_the_semiconductors": 19, "structure_from_the_learned_potential": {"lattice_angstrom": [[0.0, 5.38, 0.0], [-4.659, -2.69, 0.0], [0.01, 1.9, 40.985]], "species": ["Ru", "Ru", "Ru", "La", "Ru", "La", "La", "N", "N", "N", "Al", "Al", "Al", "N", "N", "N", "Al", "Al", "Al", "N", "N", "N", "Al", "Al", "Al", "N", "N", "N", "Al", "Al", "Al", "N", "N", "N", "Al", "Al", "Al", "N", "N", "N", "Al", "Al", "Al", "N", "N", "N", "Al", "Al", "Al", "N", "N", "N", "Al", "Al", "Al", "N", "N", "N", "Al", "Al", "Al", "Ru", "La", "La", "Ru", "Ru", "Ru", "La", "Ru", "La", "Ru", "Ru", "Ru", "La", "Ru", "La"], "cartesian_positions_angstrom": [[-3.92, 2.195, -16.859], [-3.935, -0.476, -16.81], [-1.557, 3.539, -16.798], [-1.56, 0.883, -15.211], [-0.013, 3.584, -14.544], [-3.112, 3.577, -14.193], [-4.66, 0.895, -12.046], [-1.515, 2.714, -10.29], [-4.657, 2.638, -10.286], [-3.151, 0.017, -10.287], [-0.004, 1.729, -9.655], [-1.606, -0.868, -9.654], [-3.053, 1.819, -9.655], [-1.562, -0.893, -7.757], [-0.001, 1.782, -7.758], [-3.097, 1.796, -7.757], [-3.112, 0.001, -7.171], [-4.659, 2.682, -7.171], [-1.549, 2.691, -7.171], [-3.108, -0.001, -5.272], [-0.001, -0.003, -5.272], [-1.552, 2.689, -5.271], [-0.0, 1.791, -4.682], [-1.554, 4.482, -4.682], [-3.106, 1.792, -4.682], [0.0, 1.793, -2.781], [-1.553, 4.483, -2.781], [-3.106, 1.793, -2.781], [-3.106, 0.0, -2.193], [0.0, 0.0, -2.193], [-1.553, 2.69, -2.193], [-3.106, 0.0, -0.294], [0.0, 0.0, -0.294], [-1.553, 2.69, -0.294], [0.0, 1.793, 0.294], [-1.553, 4.483, 0.294], [-3.106, 1.793, 0.294], [0.0, 1.793, 2.193], [-1.553, 4.483, 2.193], [-3.106, 1.793, 2.193], [-3.106, 0.0, 2.781], [0.0, 0.0, 2.781], [-1.553, 2.69, 2.781], [-3.106, 0.001, 4.684], [0.0, 0.001, 4.715], [-1.553, 2.69, 4.676], [-0.004, 1.812, 5.264], [-1.567, 4.472, 5.264], [-3.089, 1.788, 5.264], [-0.005, 1.828, 7.178], [-3.073, 1.783, 7.178], [-1.578, 4.462, 7.177], [0.0, 0.001, 7.624], [-3.105, 0.002, 7.775], [-1.553, 2.691, 7.815], [-0.001, 5.38, 9.46], [-3.106, 0.002, 9.739], [-1.553, 2.689, 9.834], [-1.457, -0.784, 10.282], [-4.609, -1.037, 10.284], [-3.252, 1.824, 10.285], [-0.002, 5.382, 12.712], [-1.557, 2.686, 12.747], [-3.117, -0.004, 13.347], [-0.772, 4.087, 15.176], [-3.164, 2.679, 15.214], [-0.78, 1.297, 15.2], [-3.169, -0.028, 16.842], [-1.61, 2.667, 17.373], [-0.089, 5.335, 17.969], [-2.342, 1.456, 19.627], [-2.43, 4.041, 19.666], [-4.615, -0.021, 19.692], [-0.118, 5.365, 21.371], [-3.189, 0.021, 21.96], [-1.645, 2.698, 22.456]]}, "structure_relaxed_in_r2scan": {"lattice_angstrom": [[0.0, 5.38, 0.0], [-4.659, -2.69, 0.0], [-0.043, 1.844, 41.053]], "species": ["Ru", "Ru", "Ru", "La", "Ru", "La", "La", "N", "N", "N", "Al", "Al", "Al", "N", "N", "N", "Al", "Al", "Al", "N", "N", "N", "Al", "Al", "Al", "N", "N", "N", "Al", "Al", "Al", "N", "N", "N", "Al", "Al", "Al", "N", "N", "N", "Al", "Al", "Al", "N", "N", "N", "Al", "Al", "Al", "N", "N", "N", "Al", "Al", "Al", "N", "N", "N", "Al", "Al", "Al", "Ru", "La", "La", "Ru", "Ru", "Ru", "La", "Ru", "La", "Ru", "Ru", "Ru", "La", "Ru", "La"], "cartesian_positions_angstrom": [[-3.927, 2.195, -16.787], [-3.924, -0.444, -16.776], [-1.543, 3.568, -16.776], [-1.564, 0.88, -15.28], [-0.008, 3.572, -14.427], [-3.112, 3.575, -14.194], [-4.664, 0.891, -12.056], [-1.512, 2.716, -10.269], [-4.657, 2.641, -10.27], [-3.15, 0.021, -10.27], [-0.001, 1.731, -9.653], [-1.606, -0.865, -9.653], [-3.054, 1.822, -9.654], [-1.561, -0.891, -7.749], [-0.002, 1.783, -7.749], [-3.098, 1.796, -7.75], [-3.111, 0.002, -7.172], [-4.658, 2.684, -7.172], [-1.549, 2.693, -7.172], [-3.108, 0.001, -5.267], [-0.0, -0.003, -5.267], [-1.551, 2.691, -5.267], [-0.0, 1.792, -4.685], [-1.554, 4.483, -4.685], [-3.105, 1.794, -4.685], [0.0, 1.793, -2.781], [-1.553, 4.483, -2.781], [-3.106, 1.793, -2.781], [-3.106, 0.0, -2.193], [0.0, 0.0, -2.193], [-1.553, 2.69, -2.193], [-3.106, 0.0, -0.294], [0.0, 0.0, -0.294], [-1.553, 2.69, -0.294], [0.0, 1.793, 0.294], [-1.553, 4.483, 0.294], [-3.106, 1.793, 0.294], [0.0, 1.793, 2.193], [-1.553, 4.483, 2.193], [-3.106, 1.793, 2.193], [-3.106, 0.0, 2.781], [0.0, 0.0, 2.781], [-1.553, 2.69, 2.781], [-3.105, 0.001, 4.678], [0.001, 0.002, 4.709], [-1.552, 2.692, 4.669], [-0.003, 1.814, 5.268], [-1.566, 4.471, 5.268], [-3.086, 1.789, 5.268], [-0.007, 1.829, 7.171], [-3.07, 1.787, 7.171], [-1.576, 4.461, 7.172], [0.002, 0.003, 7.634], [-3.104, 0.004, 7.783], [-1.551, 2.692, 7.84], [0.003, 5.383, 9.455], [-3.104, 0.004, 9.72], [-1.55, 2.693, 9.855], [-1.457, -0.767, 10.293], [-4.593, -1.04, 10.3], [-3.26, 1.815, 10.299], [0.004, 5.387, 12.726], [-1.546, 2.701, 12.721], [-3.098, 0.012, 13.502], [-0.775, 4.068, 15.237], [-3.179, 2.648, 15.239], [-0.781, 1.262, 15.232], [-3.188, -0.078, 16.914], [-1.643, 2.6, 17.404], [-0.107, 5.316, 18.035], [-2.382, 1.424, 19.702], [-2.419, 3.985, 19.722], [-4.586, -0.004, 19.758], [-0.135, 5.386, 21.418], [-3.249, 0.002, 22.114], [-1.668, 2.704, 22.501]]}}], "notes_on_the_results": {"notes": ["the search could add or remove atoms at the chemical potentials given, as if from a reservoir, and the interface energy includes what that gained; had the two crystals been their only source, with pure elements left over, the same cells would give 1.18 J/m², or less if those elements reacted in turn", "the learned potential has this contact's own cell up to 5% from r²SCAN's, so its choice of cells, and the strain energy that the interface energy rests on, are less sure"]}, "run_times": ["structure search with the learned potential PET-MAD (76 atoms): 381 s on 16 vCPUs (AMD EPYC).", "r²SCAN relaxation in our DFT code (76 atoms): 124 s on 16 vCPUs (AMD EPYC).", "r²SCAN single point in our DFT code (76 atoms): 155 s on 16 vCPUs (AMD EPYC)."]}